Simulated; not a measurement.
{"material": "amorphous Ta₀.₇Si₀.₃O₂.₃₅ on InGaAs₂", "family": "amorphous insulators on silicon, germanium and other cubic channels", "design": {"channel": "InGaAs2", "host": "Ta", "guest": "Si", "share": 0.3, "nitrogen": 0}, "what": "one cell of amorphous Ta₀.₇Si₀.₃O₂.₃₅", "formula": "Ta22O73Si9", "method": "Quenched from the melt with the learned potential PET-MAD, which also gave the vibrations, and relaxed with its cell in r²SCAN (our DFT code). The gap with vibrations is from one snapshot, so its difference from the gap at rest is noisy. A gap is at Γ. It passes over one filled level for every 20 anions, and up to as many empty ones that are spread over fewer than ten atoms. The optical permittivity is from r²SCAN in VASP.", "check_against_measurements": {"summary": "This method failed its check, against internal photoemission from one group on 12 channels and photoemission from seven groups on silicon. Between channels, a change in the insulator's conduction edge over the channel's valence edge was 0.68 eV off (root mean square), where 0.5 was allowed and predicting no change gives 0.70. A change of insulator was 0.69 eV off for electrons, against 0.64, and 0.87 for holes, against 0.92. Without silica, both were about twice as far off as predicting no change. Against internal photoemission, the conduction edges of insulators other than silica lay 0.5 eV too low on silicon, on average, and 0.5 eV too high on germanium. Barriers for holes were 0.7 eV too high on average, and Al₂O₃'s and HfO₂'s on silicon 0.9 to 2.3 eV too high. Nine of the alloy channels weren't compared, SiGe among them. The channel's gap, which the barrier for electrons subtracts, is unchecked, as are the density, the permittivity and the bonds.", "properties": {}}, "caveats": ["By our own rule, a cell is partly crystallised if its cations' strongest Bragg peak is over half a perfect crystal's. Glassy ones have 0.15 to 0.4 of it, and some lie between.", "The hybrid's gaps of these glasses can miss those of real films by about 2 eV either way. Silica's is 9.9 eV against a measured 8.9 (Afanas'ev and Stesmans, 2000)."], "quench_ps": 13.8, "partly_crystallised": false, "density_g_cm3": 5.638, "optical_permittivity_zz": 3.346, "gap_ev": {"r2scan": 4.128, "hse06": 5.24, "dielectric_dependent_pbe0": 6.48, "dielectric_dependent_pbe0_with_vibrations": 6.088}, "cations": {"Si": {"anions_around": 4.111, "median_bond_angstrom": 1.621}, "Ta": {"anions_around": 5.455, "median_bond_angstrom": 1.936}}, "largest_force_left_ev_angstrom": 0.054, "structure_from_learned_potential": {"lattice_angstrom": [[11.75, 0.0, 0.0], [0.0, 11.75, 0.0], [0.0, 0.0, 11.75]], "sites_fractional": [["O", 0.9906, 0.3979, 0.3669], ["O", 0.5726, 0.6622, 0.6359], ["Ta", 0.6077, 0.1831, 0.0348], ["O", 0.9983, 0.5568, 0.5624], ["Si", 0.3058, 0.9567, 0.5854], ["O", 0.3243, 0.541, 0.8858], ["O", 0.3247, 0.7167, 0.7022], ["O", 0.552, 0.9777, 0.2596], ["O", 0.1269, 0.6158, 0.0189], ["O", 0.8033, 0.6459, 0.6396], ["O", 0.6977, 0.2816, 0.8972], ["O", 0.2022, 0.8315, 0.8817], ["Ta", 0.4339, 0.1916, 0.456], ["O", 0.5265, 0.0633, 0.487], ["O", 0.4973, 0.2536, 0.6075], ["Ta", 0.003, 0.98, 0.1706], ["Ta", 0.8095, 0.7163, 0.201], ["O", 0.8082, 0.443, 0.5452], ["Ta", 0.4777, 0.7509, 0.7216], ["O", 0.12, 0.6191, 0.7867], ["Ta", 0.1878, 0.2095, 0.6185], ["O", 0.3455, 0.9398, 0.1698], ["Si", 0.8509, 0.0757, 0.9574], ["Si", 0.2997, 0.4377, 0.4856], ["O", 0.8789, 0.0684, 0.8242], ["Ta", 0.7133, 0.0093, 0.2561], ["O", 0.3391, 0.9889, 0.954], ["O", 0.5004, 0.6652, 0.8539], ["O", 0.924, 0.9808, 0.0264], ["O", 0.3926, 0.1233, 0.3113], ["O", 0.9208, 0.647, 0.1006], ["O", 0.4435, 0.8964, 0.6037], ["O", 0.0652, 0.1343, 0.6753], ["Si", 0.5543, 0.9871, 0.5965], ["O", 0.5747, 0.3299, 0.0821], ["O", 0.2788, 0.2574, 0.7345], ["Ta", 0.0695, 0.5149, 0.9007], ["Si", 0.4381, 0.0376, 0.2107], ["O", 0.404, 0.4835, 0.4089], ["O", 0.1575, 0.3536, 0.2273], ["O", 0.1963, 0.8898, 0.638], ["Si", 0.7833, 0.9387, 0.526], ["Si", 0.107, 0.4501, 0.3115], ["O", 0.3003, 0.2964, 0.4837], ["Ta", 0.2808, 0.8663, 0.0381], ["O", 0.608, 0.5012, 0.4773], ["O", 0.0749, 0.5631, 0.2443], ["Ta", 0.961, 0.3991, 0.5229], ["O", 0.313, 0.4731, 0.6205], ["O", 0.7656, 0.4394, 0.0413], ["O", 0.1601, 0.4037, 0.8338], ["O", 0.5545, 0.0674, 0.7075], ["Ta", 0.6902, 0.5319, 0.6099], ["Ta", 0.0683, 0.6915, 0.1486], ["O", 0.7251, 0.205, 0.6804], ["O", 0.9165, 0.4977, 0.8698], ["O", 0.8579, 0.0233, 0.6004], ["O", 0.2891, 0.0929, 0.5351], ["O", 0.6835, 0.1487, 0.179], ["Ta", 0.9399, 0.7084, 0.5721], ["O", 0.0893, 0.1147, 0.1292], ["O", 0.8207, 0.6557, 0.337], ["O", 0.1981, 0.7439, 0.2573], ["Ta", 0.8495, 0.3463, 0.9286], ["Ta", 0.1174, 0.2708, 0.0924], ["O", 0.4591, 0.3685, 0.8053], ["O", 0.7409, 0.8668, 0.1938], ["O", 0.0664, 0.7584, 0.4666], ["O", 0.5848, 0.4749, 0.2616], ["O", 0.2422, 0.268, 0.0147], ["Ta", 0.8861, 0.1589, 0.6864], ["O", 0.7145, 0.0654, 0.9789], ["Ta", 0.1661, 0.8409, 0.3767], ["Si", 0.5325, 0.4409, 0.3823], ["O", 0.8815, 0.0431, 0.2426], ["Ta", 0.169, 0.769, 0.7461], ["O", 0.5256, 0.302, 0.3867], ["Ta", 0.626, 0.4877, 0.1076], ["O", 0.0212, 0.3785, 0.0122], ["O", 0.5134, 0.1674, 0.8815], ["O", 0.9662, 0.8152, 0.2147], ["Ta", 0.5893, 0.2617, 0.7414], ["O", 0.6635, 0.9064, 0.5915], ["O", 0.6484, 0.4222, 0.7145], ["Ta", 0.316, 0.418, 0.7744], ["O", 0.4775, 0.1063, 0.096], ["O", 0.1286, 0.8569, 0.0858], ["O", 0.1024, 0.9682, 0.3114], ["O", 0.8892, 0.2044, 0.0039], ["O", 0.109, 0.3435, 0.5845], ["O", 0.8504, 0.8246, 0.4988], ["O", 0.3605, 0.7274, 0.0201], ["Si", 0.4166, 0.6177, 0.9526], ["O", 0.7387, 0.0044, 0.4128], ["O", 0.6865, 0.6371, 0.131], ["Ta", 0.4388, 0.0271, 0.8318], ["O", 0.1902, 0.4825, 0.4168], ["O", 0.9023, 0.2948, 0.7846], ["O", 0.3288, 0.0248, 0.7225], ["O", 0.4935, 0.5423, 0.0354], ["O", 0.295, 0.8939, 0.4545], ["O", 0.5071, 0.8827, 0.82], ["O", 0.0092, 0.7792, 0.6943], ["O", 0.9144, 0.248, 0.5496]]}, "structure_after_r2scan": {"lattice_angstrom": [[11.523, 0.095, -0.312], [0.095, 11.685, -0.146], [-0.312, -0.146, 11.827]], "sites_fractional": [["O", 0.9726, 0.3883, 0.3559], ["O", 0.5686, 0.6593, 0.6496], ["Ta", 0.6151, 0.189, 0.033], ["O", 0.9971, 0.5425, 0.5622], ["Si", 0.3055, 0.9515, 0.5766], ["O", 0.3227, 0.5417, 0.8924], ["O", 0.3142, 0.7169, 0.7051], ["O", 0.561, 0.979, 0.2469], ["O", 0.1212, 0.6187, 0.0135], ["O", 0.799, 0.6482, 0.615], ["O", 0.7047, 0.2835, 0.9072], ["O", 0.1736, 0.8475, 0.8706], ["Ta", 0.432, 0.1842, 0.45], ["O", 0.52, 0.0526, 0.4908], ["O", 0.4985, 0.2474, 0.6091], ["Ta", 0.0166, 0.9786, 0.1835], ["Ta", 0.829, 0.7168, 0.2391], ["O", 0.8005, 0.4359, 0.5383], ["Ta", 0.4694, 0.7506, 0.7293], ["O", 0.1116, 0.6277, 0.783], ["Ta", 0.1956, 0.1974, 0.6196], ["O", 0.3465, 0.9468, 0.1513], ["Si", 0.8669, 0.0797, 0.9637], ["Si", 0.2916, 0.4303, 0.4812], ["O", 0.8979, 0.0692, 0.8339], ["Ta", 0.7235, 0.0182, 0.2647], ["O", 0.3193, 0.0056, 0.9401], ["O", 0.5011, 0.6673, 0.8612], ["O", 0.9291, 0.9796, 0.0381], ["O", 0.3975, 0.124, 0.2992], ["O", 0.9128, 0.6717, 0.1108], ["O", 0.444, 0.8915, 0.6105], ["O", 0.0737, 0.1321, 0.6824], ["Si", 0.555, 0.9822, 0.6027], ["O", 0.579, 0.3373, 0.0817], ["O", 0.2865, 0.2636, 0.7349], ["Ta", 0.0643, 0.5223, 0.888], ["Si", 0.4435, 0.0409, 0.1958], ["O", 0.3909, 0.4746, 0.4021], ["O", 0.1402, 0.3405, 0.217], ["O", 0.1932, 0.8945, 0.6291], ["Si", 0.7859, 0.945, 0.525], ["Si", 0.0905, 0.4364, 0.3026], ["O", 0.3009, 0.2891, 0.4819], ["Ta", 0.2667, 0.8786, 0.0193], ["O", 0.5946, 0.5082, 0.4792], ["O", 0.0672, 0.5516, 0.2331], ["Ta", 0.9553, 0.3894, 0.5143], ["O", 0.307, 0.4738, 0.6142], ["O", 0.7638, 0.4567, 0.042], ["O", 0.1553, 0.4087, 0.8251], ["O", 0.5553, 0.0602, 0.7159], ["Ta", 0.6876, 0.5303, 0.6101], ["Ta", 0.077, 0.6859, 0.1506], ["O", 0.7285, 0.1962, 0.6919], ["O", 0.9027, 0.5082, 0.8588], ["O", 0.8683, 0.017, 0.6104], ["O", 0.2873, 0.084, 0.5193], ["O", 0.6903, 0.1541, 0.1823], ["Ta", 0.9318, 0.6949, 0.5336], ["O", 0.0961, 0.1076, 0.1407], ["O", 0.8764, 0.6447, 0.3726], ["O", 0.212, 0.7273, 0.2547], ["Ta", 0.8539, 0.3628, 0.9283], ["Ta", 0.0904, 0.2598, 0.0791], ["O", 0.465, 0.3826, 0.8009], ["O", 0.7571, 0.8624, 0.2232], ["O", 0.0811, 0.7413, 0.4661], ["O", 0.5738, 0.4643, 0.265], ["O", 0.2085, 0.2487, 0.9965], ["Ta", 0.8946, 0.1568, 0.6949], ["O", 0.7281, 0.0754, 0.9809], ["Ta", 0.1657, 0.8265, 0.3708], ["Si", 0.5238, 0.435, 0.383], ["O", 0.8915, 0.0434, 0.2541], ["Ta", 0.1499, 0.7779, 0.7311], ["O", 0.5292, 0.2966, 0.3964], ["Ta", 0.6281, 0.4926, 0.1196], ["O", 0.0125, 0.3977, 0.007], ["O", 0.5133, 0.1769, 0.88], ["O", 0.9959, 0.8096, 0.25], ["Ta", 0.5918, 0.2641, 0.7422], ["O", 0.6699, 0.9066, 0.5883], ["O", 0.6585, 0.4191, 0.7162], ["Ta", 0.3148, 0.425, 0.7688], ["O", 0.4827, 0.1088, 0.0846], ["O", 0.1253, 0.8559, 0.0902], ["O", 0.1231, 0.9728, 0.3204], ["O", 0.9164, 0.2104, 0.0105], ["O", 0.1089, 0.3253, 0.5722], ["O", 0.8483, 0.8337, 0.4759], ["O", 0.3509, 0.7401, 0.0087], ["Si", 0.4152, 0.6264, 0.9549], ["O", 0.7385, 0.0287, 0.4219], ["O", 0.7027, 0.6273, 0.1911], ["Ta", 0.4292, 0.0378, 0.831], ["O", 0.1748, 0.4694, 0.412], ["O", 0.9081, 0.2954, 0.7944], ["O", 0.322, 0.0396, 0.7101], ["O", 0.4991, 0.5661, 0.0498], ["O", 0.299, 0.8743, 0.4539], ["O", 0.4897, 0.8873, 0.83], ["O", 0.9971, 0.7796, 0.6653], ["O", 0.9085, 0.2429, 0.5581]]}, "run_times": ["r²SCAN and HSE06 on the channel's crystal in our DFT code (8 atoms): 279 s on 16 vCPUs (AMD EPYC).", "melt, quench and vibrations of the glass with PET-MAD, 6 runs (104 atoms): 1,249 to 1,874 s each on 4 vCPUs (AMD EPYC, Intel Xeon).", "r²SCAN relaxation of the glass in our DFT code, 6 runs (104 atoms): 142 to 403 s each on 16 vCPUs (AMD EPYC, Intel Xeon).", "levels of the glass in our DFT code, once with HSE06 and twice with dielectric-dependent PBE0, 6 runs (104 atoms): 232 to 567 s each on 16 vCPUs (AMD EPYC, Intel Xeon).", "melt and quench of the insulator on the channel with PET-MAD, 10 runs (244 atoms): 853 to 1,326 s each on 16 vCPUs (AMD EPYC, Intel Xeon).", "r²SCAN relaxation of the stack in our DFT code, 10 runs (244 atoms): 240 to 508 s each on 16 vCPUs (AMD EPYC, Intel Xeon)."]}